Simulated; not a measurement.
{"property": "hyperfine couplings of a paramagnetic defect, as ESR and ENDOR would see them", "host": "monoclinic HfO₂", "formula": "HfO2", "defect": "Mn on a site of Hf", "symbol": "Mn_Hf", "charge": 1, "spin_S": "2", "method": "Every coupling is calculated by DFT, and not measured, in the plane-wave PAW program VASP 6.6.1 (a patched build), with the tensors as in Szász, Hornos, Marsman and Gali (Phys. Rev. B 88, 075202). Each is under its method's name: the screened hybrid HSE06; DD-PBE0, an unscreened hybrid with a share of 1/ε∞ = 0.22 of exact exchange (with ε∞ from r²SCAN in our DFT code); the meta-GGA r²SCAN; or the GGA PBEsol. With less exact exchange a trapped carrier tends to spread further. The cell has 144 sites, on r²SCAN's lattice from our DFT code, with the Γ point alone, a cutoff of 400 eV and the PAW files Hf_sv, Mn_pv and O. The starting structure and the spin came from an earlier search over sites, shapes and spins, in r²SCAN and HSE06 in our DFT code. HSE06 relaxed it at that spin, aiming at forces under 0.05 eV/Å. Each method was then made self-consistent at that one structure and spin, from HSE06's orbitals. The contact term includes VASP's perturbative term for the core's polarisation at Mn and O, which VASP finds with a GGA's potential in every method. It leaves out the frozen core's polarisation at Hf. No quadrupole coupling is given for Hf, as the field gradient there depends too much on the PAW file or on spin–orbit coupling. No zero-field splitting is given, since this method can't give one for spins on heavier atoms or on separate anions. The calculation is scalar-relativistic, with no spin–orbit coupling, and so has no g shift and no orbital term. It has no vibrations either. Nuclear spins, moments and abundances are from EasySpin's table, after Stone (IAEA INDC(NDS)-0658 and 0650).", "lab_check": "For transition-metal guests' own nuclei, the method missed its check against 28 measured couplings: HSE06's median error in a coupling's size was 39%, with 8 within 30%. DD-PBE0's was 39%, r²SCAN's 51% and PBEsol's 48%. Even the 16 d³ and d⁵ ions of V to Fe, which have little orbital moment, were all too small in size in HSE06, by 30 to 57%. The 5 d⁷ and d⁸ ions of Co, Ni and Cu, whose orbital term is left out, were all too large, by 15 to 216%. For nuclei other than transition-metal guests' own, the method passed its check against 73 measured couplings of 45 centres: HSE06's median error in a coupling's size was 7%, with 65 within 30%. DD-PBE0's was 7%, r²SCAN's 10% and PBEsol's 19%. HSE06's median error in 16 measured quadrupole couplings' sizes was 8%, and 58 of 71 centres had the point group of their source's model. Signs weren't checked, and many of the measured values were read from abstracts or from others' tables. Another 8 measured centres have no finished calculation.", "known_error": "In tests in HSE06 on a few centres, the largest coupling of the atom with the most spin changed by up to 7% in a cell twice as large (5 centres, in SiC, AlN, Si₃N₄ and HfO₂), by up to 3% with a higher cutoff and finer grids (9 centres), and by under 1% when relaxed further (10). In the first two of those tests, weaker couplings changed by up to 11% and 6%. All of those were at the Γ point. For five more centres in smaller cells of InGaZnO₄, In₂O₃ and ZnO, three of them at a mean-value point, the higher cutoff and finer grids changed none by over 4%. In narrower gaps the spin reaches further, and the errors are larger: for Se⁺ in Si, in PBEsol, 512 sites on a mesh changed the nearest Si's coupling by about 20%, and a weaker one by over a factor of two. Each PAW file was tested on a few small radicals or free ions, against all-electron X2C in PySCF in the same functional, with the coupling's operator by our own code. Each isotope below has VASP's error in a for the worst test with s-like spin, and for the worst with pure p or d spin, whose a comes from polarisation alone, where there was such a test. Those errors are percentages of the all-electron HSE06 value, and a positive one lies on the side away from zero. With p or d spin, much of r²SCAN's and PBEsol's difference from HSE06 in a is this error in the core's treatment, so b and the atoms' spins compare the functionals more fairly. The field gradients weren't tested in that way. Quadrupole couplings of B, Zn, Ga, Ge and In may be somewhat off. Searching 47 defects again, with three times the random moves, found a state that was over 0.1 eV lower at 5 of their 154 stable charges (3%), all in oxides.", "definitions": "Couplings are for H = S·A·I, with the state's whole spin S, and include the sign of the isotope's magnetic moment. The isotropic part a is the contact term. The axial part b is half of the dipolar principal value of largest size, so an axial tensor has a + 2b along its axis and a − b across it. At g = 2, 28.0 MHz splits a line by 1 mT. Vzz is the electric field gradient's principal value of largest size, and η is |Vxx − Vyy|/|Vzz|. In the methods other than HSE06, b and Vzz are from the principal values whose axes lie nearest to HSE06's. An atom's spin is the net spin, in electrons, of all the space that is nearer to it than to any other atom, so a vacancy's is shared among its neighbours. The parts by angular momentum are those within its PAW sphere, which misses much of a diffuse orbital and can take in some of a neighbour's. Places are in Å from the defect's middle. They and the axes are in the Cartesian frame of the primitive cell below. A small v is a vacancy.", "notes": ["Another state, with Sz = 1, was relaxed too, and in HSE06 lies 0.01 eV above this one, which is too close to tell which is the ground state. That one has opposed spins, and so is a mixture of spin states, whose own energies usually lie further apart.", "Spin lies in the d shell of Mn. Except in high-spin d⁵ and octahedral d³, the missing orbital term can change its couplings by up to a factor of three, or even their sign."], "structure_in_HSE06": {"in_words": "One Mn lies 0.30 Å from a 7-fold site of Hf, with 6 O at 1.84 to 2.07 Å.", "atoms_as_element_x_y_z_spin": ["Mn 0.00 0.00 0.00 3.04", "O -1.56 -0.98 -0.05 0.02", "O -0.64 0.72 -1.60 -0.04", "O -0.86 1.44 0.96 0.05", "O 1.08 -1.40 -0.94 -0.02", "O 1.57 1.15 -0.60 0.01", "O 0.79 -1.08 1.58 0.08", "O 1.48 1.30 2.08 0.76"]}, "spin_on_all_atoms_by_element": {"HSE06": {"Hf": -0.01, "Mn": 3.04, "O": 0.97}, "DD-PBE0": {"Hf": -0.01, "Mn": 3.0, "O": 1.0}, "r²SCAN": {"Hf": 0.0, "Mn": 2.89, "O": 1.11}, "PBEsol": {"Hf": 0.02, "Mn": 2.77, "O": 1.22}}, "isotopes": {"⁵⁵Mn": {"I": "5/2", "γ/2π_MHz/T": 10.529, "Q_barn": 0.33, "natural_abundance_percent": 100.0, "tests_on_radicals": {"with pure d spin": {"all_electron_a_in_HSE06_MHz": -291, "VASP's_error_percent": {"HSE06": -9, "r²SCAN": 13, "PBEsol": 0}}}}, "¹⁷O": {"I": "5/2", "γ/2π_MHz/T": -5.774, "Q_barn": -0.0256, "natural_abundance_percent": 0.038, "tests_on_radicals": {"with s-like spin": {"all_electron_a_in_HSE06_MHz": -275, "VASP's_error_percent": {"HSE06": 3, "r²SCAN": 15, "PBEsol": 6}}, "with pure p spin": {"all_electron_a_in_HSE06_MHz": -58.8, "VASP's_error_percent": {"HSE06": 5, "r²SCAN": 69, "PBEsol": 19}}, "VASP's_error_in_b_in_HSE06_percent": 2}}, "¹⁷⁷Hf": {"I": "7/2", "γ/2π_MHz/T": 1.728, "Q_barn": 3.37, "natural_abundance_percent": 18.6, "tests_on_radicals": {"with pure d spin": "none", "with s-like spin": {"all_electron_a_in_HSE06_MHz": 511, "VASP's_error_percent": {"HSE06": 10, "r²SCAN": 10, "PBEsol": 12}}, "VASP's_error_in_b_in_HSE06_percent": -7}}}, "about_the_shells": "No symmetry was imposed on the runs. The approximate point group has those of the crystal's operations that keep the nearby atoms within 0.07 Å (0.2 Å in a flexible network, if its bonds match), and the main spins and their couplings within 15%, in HSE06 or on a mesh if one was run. Spins and tensors are averaged over it, since the supercell and its k-point often have less symmetry than the defect. Where they split like nuclei by more than that, the group found is too low. A shell is the nuclei of one element that lie about as far from the defect's middle and whose principal values match within about 5% of the largest, by symmetry or by chance. Its values are their mean, and its place, neighbours and axis are those of one of them. Only the defect's own atoms, those with the most spin and the most strongly coupled are given, and none that lies nearly as close to the defect's image in the next cell. The values are for one frozen structure, whose spin can be gathered on fewer atoms than ESR finds. A real centre that hops or tunnels between like distortions shows their average, and one on another of the host's sites may differ.", "approximate_point_group": "C1", "shells": [{"nucleus": "⁵⁵Mn", "count": 1, "role": "the defect's own and the one with the most spin in HSE06", "place_Å": "0.00 0.00 0.00", "neighbours": "6 O at 1.84 to 2.07 Å", "spin_on_each_atom": {"HSE06": 3.041, "DD-PBE0": 3.005, "r²SCAN": 2.892, "PBEsol": 2.765}, "spin_in_its_sphere_in_HSE06": {"s": 0.018, "p": 0.027, "d": 2.992}, "isotropic_a_MHz": {"HSE06": -95.7, "DD-PBE0": -96.1, "r²SCAN": -84.0, "PBEsol": -90.5}, "core's_part_of_a_in_HSE06_MHz": -196, "axial_b_MHz": {"HSE06": 2.85, "DD-PBE0": 2.9, "r²SCAN": 2.71, "PBEsol": 3.5}, "principal_values_in_HSE06_MHz": [-99.6, -97.5, -90.0], "axis_of_b_in_HSE06": "0.49 0.31 0.81", "quadrupole_coupling_eQVzz/h_MHz": {"HSE06": 11.2, "DD-PBE0": 11.0, "r²SCAN": 11.4, "PBEsol": 9.66}, "η_in_HSE06": 0.81}, {"nucleus": "¹⁷O", "count": 1, "place_Å": "1.48 1.30 2.08", "from_the_nearest_atom_with_the_most_spin_Å": 2.87, "neighbours": "3 Hf at 2.14 to 2.19 Å", "spin_on_each_atom": {"HSE06": 0.755, "DD-PBE0": 0.739, "r²SCAN": 0.659, "PBEsol": 0.529}, "spin_in_its_sphere_in_HSE06": {"s": 0.012, "p": 0.627}, "isotropic_a_MHz": {"HSE06": -12.7, "DD-PBE0": -11.9, "r²SCAN": -21.7, "PBEsol": -6.25}, "core's_part_of_a_in_HSE06_MHz": 25.1, "axial_b_MHz": {"HSE06": -29.7, "DD-PBE0": -29.1, "r²SCAN": -26.3, "PBEsol": -20.7}, "principal_values_in_HSE06_MHz": [-72.1, 17.0, 16.9], "axis_of_b_in_HSE06": "0.51 0.54 0.67", "quadrupole_coupling_eQVzz/h_MHz": {"HSE06": -12.4, "DD-PBE0": -12.1, "r²SCAN": -10.4, "PBEsol": -7.47}, "η_in_HSE06": 0.07}, {"nucleus": "¹⁷O", "count": 1, "place_Å": "0.79 -1.08 1.58", "from_the_nearest_atom_with_the_most_spin_Å": 2.07, "neighbours": "1 Mn at 2.07 Å and 3 Hf at 2.20 to 2.54 Å", "spin_on_each_atom": {"HSE06": 0.076, "DD-PBE0": 0.082, "r²SCAN": 0.1, "PBEsol": 0.114}, "spin_in_its_sphere_in_HSE06": {"s": 0.002, "p": 0.058}, "isotropic_a_MHz": {"HSE06": -3.77, "DD-PBE0": -3.62, "r²SCAN": -5.4, "PBEsol": -2.28}, "core's_part_of_a_in_HSE06_MHz": 2.45, "axial_b_MHz": {"HSE06": -3.98, "DD-PBE0": -4.07, "r²SCAN": -4.23, "PBEsol": -4.22}, "principal_values_in_HSE06_MHz": [-11.7, 2.33, -1.91], "axis_of_b_in_HSE06": "0.37 0.90 0.24", "quadrupole_coupling_eQVzz/h_MHz": {"HSE06": -2.95, "DD-PBE0": -2.91, "r²SCAN": -2.72, "PBEsol": -2.45}, "η_in_HSE06": 0.72}, {"nucleus": "¹⁷O", "count": 1, "place_Å": "3.05 3.32 2.58", "from_the_nearest_atom_with_the_most_spin_Å": 5.19, "neighbours": "3 Hf at 2.05 to 2.14 Å", "spin_on_each_atom": {"HSE06": 0.08, "DD-PBE0": 0.084, "r²SCAN": 0.1, "PBEsol": 0.114}, "spin_in_its_sphere_in_HSE06": {"s": 0.002, "p": 0.071}, "isotropic_a_MHz": {"HSE06": -3.02, "DD-PBE0": -2.88, "r²SCAN": -4.08, "PBEsol": -2.01}, "core's_part_of_a_in_HSE06_MHz": 2.9, "axial_b_MHz": {"HSE06": -3.49, "DD-PBE0": -3.64, "r²SCAN": -4.18, "PBEsol": -4.43}, "principal_values_in_HSE06_MHz": [-10.0, 0.53, 0.4], "axis_of_b_in_HSE06": "0.65 0.76 0.00", "quadrupole_coupling_eQVzz/h_MHz": {"HSE06": -0.72, "DD-PBE0": -0.78, "r²SCAN": -1.01, "PBEsol": -1.21}, "η_in_HSE06": 0.95}, {"nucleus": "¹⁷O", "count": 1, "place_Å": "-0.64 0.72 -1.60", "from_the_nearest_atom_with_the_most_spin_Å": 1.86, "neighbours": "1 Mn at 1.86 Å and 2 Hf at 2.08 Å", "spin_on_each_atom": {"HSE06": -0.035, "DD-PBE0": -0.027, "r²SCAN": 0.0, "PBEsol": 0.023}, "spin_in_its_sphere_in_HSE06": {"s": -0.001, "p": -0.043}, "isotropic_a_MHz": {"HSE06": 0.77, "DD-PBE0": 0.61, "r²SCAN": -0.33, "PBEsol": 0.02}, "core's_part_of_a_in_HSE06_MHz": -1.6, "axial_b_MHz": {"HSE06": 4.09, "DD-PBE0": 3.87, "r²SCAN": 3.04, "PBEsol": 2.77}, "principal_values_in_HSE06_MHz": [8.96, -4.78, -1.85], "axis_of_b_in_HSE06": "0.31 -0.30 0.90", "quadrupole_coupling_eQVzz/h_MHz": {"HSE06": -4.95, "DD-PBE0": -4.86, "r²SCAN": -4.45, "PBEsol": -4.02}, "η_in_HSE06": 0.41}, {"nucleus": "¹⁷O", "count": 1, "place_Å": "-1.56 -0.98 -0.05", "from_the_nearest_atom_with_the_most_spin_Å": 1.84, "neighbours": "1 Mn at 1.84 Å and 2 Hf at 2.09 to 2.15 Å", "spin_on_each_atom": {"HSE06": 0.016, "DD-PBE0": 0.024, "r²SCAN": 0.049, "PBEsol": 0.079}, "spin_in_its_sphere_in_HSE06": {"s": -0.001, "p": -0.001}, "isotropic_a_MHz": {"HSE06": 0.87, "DD-PBE0": 0.72, "r²SCAN": -1.21, "PBEsol": 0.34}, "core's_part_of_a_in_HSE06_MHz": 0.2, "axial_b_MHz": {"HSE06": 3.71, "DD-PBE0": 3.59, "r²SCAN": 3.13, "PBEsol": 3.11}, "principal_values_in_HSE06_MHz": [8.28, -3.74, -1.93], "axis_of_b_in_HSE06": "0.85 0.47 0.24", "quadrupole_coupling_eQVzz/h_MHz": {"HSE06": -5.02, "DD-PBE0": -4.91, "r²SCAN": -4.5, "PBEsol": -3.97}, "η_in_HSE06": 0.31}, {"nucleus": "¹⁷O", "count": 1, "place_Å": "-0.86 1.44 0.96", "from_the_nearest_atom_with_the_most_spin_Å": 1.93, "neighbours": "1 Mn at 1.93 Å and 2 Hf at 2.14 to 2.24 Å", "spin_on_each_atom": {"HSE06": 0.045, "DD-PBE0": 0.055, "r²SCAN": 0.089, "PBEsol": 0.125}, "spin_in_its_sphere_in_HSE06": {"p": 0.029}, "isotropic_a_MHz": {"HSE06": -0.73, "DD-PBE0": -0.81, "r²SCAN": -3.27, "PBEsol": -0.99}, "core's_part_of_a_in_HSE06_MHz": 1.39, "axial_b_MHz": {"HSE06": 4.41, "DD-PBE0": 4.32, "r²SCAN": 4.07, "PBEsol": 4.13}, "principal_values_in_HSE06_MHz": [8.09, -7.91, -2.37], "axis_of_b_in_HSE06": "-0.28 0.79 0.55", "quadrupole_coupling_eQVzz/h_MHz": {"HSE06": -5.25, "DD-PBE0": -5.14, "r²SCAN": -4.7, "PBEsol": -4.24}, "η_in_HSE06": 0.74}, {"nucleus": "¹⁷⁷Hf", "count": 1, "place_Å": "-2.39 -0.35 -1.93", "from_the_nearest_atom_with_the_most_spin_Å": 3.1, "neighbours": "7 O at 2.04 to 2.22 Å", "spin_on_each_atom": {"HSE06": 0.003, "DD-PBE0": 0.003, "r²SCAN": 0.003, "PBEsol": 0.005}, "spin_in_its_sphere_in_HSE06": {"s": 0.001, "d": 0.002}, "isotropic_a_MHz": {"HSE06": 6.2, "DD-PBE0": 6.3, "r²SCAN": 6.28, "PBEsol": 7.21}, "axial_b_MHz": {"HSE06": 0.38, "DD-PBE0": 0.39, "r²SCAN": 0.39, "PBEsol": 0.5}, "principal_values_in_HSE06_MHz": [6.96, 6.01, 5.61], "axis_of_b_in_HSE06": "0.75 0.13 0.65"}], "agreement_between_methods": {"about": "Each is against HSE06. The overlap is 1 − Σ|s − s′|/Σ(|s| + |s′|) over all atoms, and is 1 where their spins are the same. The counts and the mean are over the shells above that have a principal value of 5 MHz or more in HSE06, and the mean is of the changes' sizes, in the principal value whose axis lies nearest to that of HSE06's largest. DD-PBE0 has nearly HSE06's share of exact exchange in this host, so their agreement is little test.", "DD-PBE0": {"overlap_of_the_atoms'_spins": 0.99, "shells_with_the_same_sign_of_a": "8 of 8", "same_strongest_shell": true, "mean_change_in_the_largest_principal_value_percent": 3}, "r²SCAN": {"overlap_of_the_atoms'_spins": 0.94, "shells_with_the_same_sign_of_a": "6 of 8", "same_strongest_shell": true, "mean_change_in_the_largest_principal_value_percent": 22}, "PBEsol": {"overlap_of_the_atoms'_spins": 0.88, "shells_with_the_same_sign_of_a": "8 of 8", "same_strongest_shell": true, "mean_change_in_the_largest_principal_value_percent": 18}}, "host_crystal": {"space_group": "P2_1/c", "primitive_cell_Å": ["5.1136 0.0000 -0.0068", "0.0000 5.1816 0.0000", "-0.8647 0.0000 5.2237"], "supercell_matrix": [[-1, 2, -1], [1, 2, 1], [2, -1, -1]], "nearest_image_Å": 12.4}, "run_times": ["a rough start in PBEsol or PBEsol+U, an HSE06 relaxation, and the couplings in HSE06 and then in the three other methods, in VASP (144 atoms): 9,181 s on 16 vCPUs (AMD EPYC).", "a rough start in PBEsol or PBEsol+U and an HSE06 relaxation of the other state, in VASP (144 atoms): 10,367 s on 16 vCPUs (AMD EPYC)."]}